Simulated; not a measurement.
{"formula": "VNiPt2", "space_group": "I4/mmm", "property": "relaxed structure and formation energy", "method": {"name": "r²SCAN", "program": "dft", "known_error": "On magnetic metals in our tests, it missed measured formation enthalpies by 0.08 eV per atom and volumes by 2% on average. Its competing phases and elements may have used any of our builds. Put on one zero, their energies agreed within 0.13 meV per atom in nine of ten, but about one magnetic run in fifty ended in another state."}, "notes": ["A learned potential took the relaxation's first steps, and DFT finished it. No distortion of lower symmetry was looked for, except any that an order of spins or orbitals brings, so the crystal may be unstable against one.", "The values with spin–orbit coupling rest on a further run, with no atom moved and the spins started along c. All the others leave it out.", "The hull is built from a list of measured and predicted phases of these elements, in the same method. Most of those were relaxed by a learned potential and then loosely by DFT, which in a few left the potential's cell as it was.", "In our tests the cohesive energies of 22 transition metals missed by 0.4 eV per atom on average, and a compound carries its elements' errors in proportion.", "The states at the Fermi level are averaged over about 0.1 eV.", "The formation energy is relative to bcc V, ferromagnetic fcc Ni and fcc Pt.", "r²SCAN can give a metal moments that are too large, or that the real one lacks, and can choose the wrong order."], "structure": {"cell": {"a": 3.806, "c": 7.453}, "sites": [["V", "2a", 0, 0, 0], ["Ni", "2b", 0, 0, 0.5], ["Pt", "4d", 0, 0.5, 0.25]], "relaxed_in": "r²SCAN", "before_relaxation": {"source": "a calculated one from the Open Quantum Materials Database", "space_group": "I4/mmm", "cell": {"a": 3.823, "c": 7.494}, "sites": [["V", "2a", 0, 0, 0], ["Ni", "2b", 0, 0, 0.5], ["Pt", "4d", 0, 0.5, 0.25]]}}, "values": {"formation_energy_eV_per_atom": -0.496, "energy_above_hull_meV_per_atom": 0, "cohesive_energy_eV_per_atom": 5.67, "band_gap_eV": 0.0, "states_at_fermi_level_per_eV_per_atom": 0.79, "unenhanced_sommerfeld_coefficient_mJ_per_K2_per_mol_of_atoms": 1.86, "density_g_per_cm3": 15.37, "volume_Å3_per_atom": 13.5, "magnetic_order": "antiferromagnetic", "kind_of_order_is_decided_in_this_method": true, "net_moment_μB_per_formula_unit": 0.0, "formation_energy_with_spin_orbit_eV_per_atom": -0.489, "band_gap_with_spin_orbit_eV": 0.0, "states_at_fermi_level_with_spin_orbit_per_eV_per_atom": 0.8, "dimensions_of_bonding": 3, "is_polar": false, "nearest_neighbours_Å": {"Ni–Pt": 2.66, "V–Pt": 2.66}, "neighbours": {"V": "8 Pt at 2.66 Å and 4 Ni at 2.69 Å [cuboctahedron]", "Ni": "8 Pt at 2.66 Å and 4 V at 2.69 Å [cuboctahedron]", "Pt": "4 V at 2.66 Å, 4 Ni at 2.66 Å and 4 Pt at 2.69 Å [cuboctahedron]"}, "shortest_distances_of_other_pairs_Å": {"V–V": 3.81, "Ni–Ni": 3.81}, "lowest_mixture_of_other_formulas": [{"formula": "VPt2", "space_group": "Immm", "share_of_atoms": 0.6, "formation_energy_eV_per_atom": -0.615, "structure_is_from": "the Materials Project"}, {"formula": "Ni3Pt", "space_group": "Pm-3m", "share_of_atoms": 0.2, "formation_energy_eV_per_atom": -0.09, "structure_is_from": "the Materials Project"}, {"formula": "VNi2Pt", "space_group": "I-4m2", "share_of_atoms": 0.2, "formation_energy_eV_per_atom": -0.38, "structure_is_from": "Alexandria"}], "energy_above_that_mixture_meV_per_atom": -33}, "notes_on_the_results": {"notes": ["Another structure of this formula, one from Alexandria in space group Pmmn, lies 2 meV per atom below the crystal, which counts as a tie, and has nearly the same volume."]}, "run_times": {"relaxation_and_ground_state": ["The learned potential PET-OMat, first guess at the structure, which DFT may not use (4 atoms): 10 s on 4 vCPUs (AMD EPYC).", "r²SCAN single point, 10 runs: from 4 s (4 atoms, 600 k-points, light settings) to 29 s (8 atoms, 300 k-points, spin-polarised, light settings) on 4 vCPUs (AMD EPYC), summing to 1.7 min.", "r²SCAN single point (8 atoms, 810 k-points, spin-polarised): 14 s on 16 vCPUs (AMD EPYC).", "r²SCAN relaxation, 4 runs (4 atoms, 800 k-points, spin-polarised): from 18 s (5 steps) to 22 s (6 steps) on 4 vCPUs (AMD EPYC), summing to 81 s.", "r²SCAN relaxation, 5 runs (spin-polarised): from 19 s (4 atoms, 3,888 k-points, 2 steps) to 31 s (4 atoms, 3,888 k-points, 8 steps) on 16 vCPUs, summing to 1.9 min.", "r²SCAN single point with band energies (8 atoms, 810 k-points, bands at 329 k-points, spin-polarised): 25 s on 16 vCPUs (Intel Xeon).", "r²SCAN single point with density of states (8 atoms, 216 k-points, 1,728-point k-mesh for the density of states, spin-polarised): 17 s on 16 vCPUs (AMD EPYC).", "r²SCAN+SOC single point with density of states (8 atoms, 216 k-points, 1,728-point k-mesh for the density of states): 45 s on 16 vCPUs (AMD EPYC).", "Together these used 71 vCPU-minutes."]}}